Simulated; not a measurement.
{"formula": "ScRuRhSb", "space_group": "F-43m", "property": "Bader charges", "method": {"name": "r²SCAN, with Bader's analysis of the density", "program": "our DFT code", "known_error": "In our tests on over 100 crystals, our DFT code's and VASP's mean charges of an element differed by 0.01 e in the median, and by about 0.3 e at most, in perchlorates, where our DFT code's match a calculation with all the electrons."}, "notes": ["A Bader charge is not an oxidation state: in a salt it's usually smaller, and in an alloy it also counts how the atoms share the space.", "Our own script averages the atoms' charges, and gives any maximum of the density on a bond between two like atoms of a non-metal or metalloid to those atoms.", "Electrons between the atoms, as in an electride, count as an atom's unless the density has a maximum there.", "The values leave out spin–orbit coupling.", "The remaining notes are on the crystal's structure and ground state.", "The magnetic orders were compared without spin–orbit coupling, which is strong on Ru, and can change which is lowest.", "r²SCAN can give a metal moments that are too large, or that the real one lacks, and can choose the wrong order."], "structure": {"cell": {"a": 6.395}, "sites": [["Sc", "4a", 0, 0, 0], ["Ru", "4c", 0.25, 0.25, 0.25], ["Rh", "4d", 0.75, 0.75, 0.75], ["Sb", "4b", 0.5, 0.5, 0.5]], "relaxed_in": "r²SCAN", "starting_structure": "a calculated one from the Alexandria database"}, "values": {"mean_charges_e": {"Sc": 1.54, "Ru": -0.81, "Rh": -0.85, "Sb": 0.12}, "mean_basin_volumes_Å3": {"Sc": 9.8, "Ru": 18.7, "Rh": 18.4, "Sb": 18.6}}, "ground_state": {"method": "r²SCAN", "program": "our DFT code", "energy_above_hull_meV_per_atom": 87, "magnetic_order": "ferromagnetic"}, "run_times": {"this_property": ["Our DFT code, r²SCAN single point with Bader charges (4 atoms, 3,456 k-points, spin-polarised): 44 s on 4 vCPUs (AMD EPYC)."]}}